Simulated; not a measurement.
{"formula": "MoNi9Zn2", "space_group": "P4/mmm", "property": "magnetic ground state among collinear orders", "method": {"name": "r²SCAN", "program": "dft", "known_error": "On metals of V to Ni other than oxides and halides in our tests, it told rightly whether a magnet has a net moment or is an antiferromagnet in 82 of 96, made strong magnets' net moments 14% too large on average, and gave moments to 13 of 22 that have no magnetic order. Its competing phases and elements may have used any of our builds. Put on one zero, their energies agreed within 0.13 meV per atom in nine of ten, but about one magnetic run in fifty ended in another state."}, "notes": ["The moments are spins alone, and a site's is that within a sphere whose radius is about 0.4 of its atom's shortest bond.", "A label such as Ni2 counts that element's sites, in the structure's order.", "Plain r²SCAN's moments in the antiferromagnetic metals that we tested were about right where the measured ones are large, but 1 to 2 μB too high where those are about 2 μB or less. Plain r²SCAN also gives moments, small or large, to many metals that have no magnetic order."], "caution": "Some of these results are doubtful; see the notes after them.", "structure": {"cell": {"a": 3.557, "c": 10.6}, "sites": [["Mo", "1a", 0, 0, 0], ["Ni", "1c", 0.5, 0.5, 0], ["Ni", "2e", 0, 0.5, 0.5], ["Ni", "2h", 0.5, 0.5, 0.3348], ["Ni", "4i", 0, 0.5, 0.1669], ["Zn", "2g", 0, 0, 0.3365]], "relaxed_in": "r²SCAN", "starting_structure": "a calculated one from the Alexandria database"}, "values": {"magnetic_order": "antiferromagnetic", "kind_of_order_is_decided_in_this_method": false, "net_moment_μB_per_formula_unit": 0.0, "site_moments_μB": {"Ni2": [0.51, -0.51], "Ni3": [0.42, -0.42], "Ni4": [0.12, -0.12]}, "list_of_orders": [{"order": "the ground state's order (spins opposed in none of the Ni2–Ni3 pairs at 2.50 Å, none of the Ni3–Ni3 pairs at 3.50 Å, none of the Ni2–Ni2 pairs at 3.56 Å, all of the Ni3–Ni3 pairs at 7.10 Å and none at 7.11 Å)", "energy_meV_per_magnetic_atom": -2.1}, {"order": "parallel spins", "energy_meV_per_magnetic_atom": 0}, {"order": "spins opposed in all of the Ni3–Ni3 pairs at 3.50 Å, all at 7.10 Å and none at 7.11 Å", "energy_meV_per_magnetic_atom": 31}]}, "ground_state": {"method": "r²SCAN", "program": "dft", "energy_above_hull_meV_per_atom": 5}, "notes_on_the_results": {"notes": ["By their coarse meshes of k-points, the list's energies can be several meV off.", "The magnetic order is undecided, since the lowest states are too close to rank with confidence. One of them has a net moment of 1.7 μB per formula unit, and the values are for another. Spins are parallel out to 6.65 Å, and opposed in all of the Ni3–Ni3 pairs at 7.10 Å and in none of the Ni2–Ni2 pairs at 7.11 Å. The spins form (001) layers 1.8 to 7.1 Å apart, three up and three down.", "This is the lowest state found from 15 collinear starts. The list's distances and energies, per magnetic atom, are from rougher runs with fewer k-points, on the structure relaxed from parallel spins. With the full k-points, and relaxed only where that promised a gain, this state lies 1.3 meV per magnetic atom below parallel spins. Relaxing this order promised next to no gain, so its structure is the one to which the parallel start relaxed. The list leaves out further states, from +32 up. The atoms that count as magnetic here are 4/9 of the Ni."]}}